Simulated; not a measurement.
{"formula": "Sr2NiPt3Ga4", "space_group": "P-4m2", "property": "relaxed structure and formation energy", "method": {"name": "r²SCAN", "program": "our DFT code", "known_error": "On alloys and other crystals with few anions or none in our tests, it missed measured formation enthalpies by 0.05 eV per atom and volumes by 1.5% on average. Its competing phases and elements may have used any of our builds. Put on one zero, their energies agreed within 0.13 meV per atom in nine of ten, but about one magnetic run in fifty ended in another state."}, "notes": ["A learned potential took the relaxation's first steps, and DFT finished it. No distortion of lower symmetry was looked for, except any that an order of spins or orbitals brings, so the crystal may be unstable against one.", "The values with spin–orbit coupling rest on a further run, with no atom moved. All the others leave it out. In our tests on six compounds, our DFT code and VASP differed by 0.01 eV per atom on average in the coupling's effect on the formation energy.", "The hull is built from a list of measured and predicted phases of these elements, in the same method. Most of those were relaxed by a learned potential and then loosely by DFT, which in a few left the potential's cell as it was.", "In our tests the cohesive energies of 22 transition metals missed by 0.4 eV per atom on average, and a compound carries its elements' errors in proportion.", "The states at the Fermi level are averaged over about 0.1 eV.", "A label such as Pt1 counts that element's sites, in the structure's order.", "Our list of phases has no other structure of this formula, so none was compared."], "values": {"formation_energy_eV_per_atom": -0.813, "energy_above_hull_meV_per_atom": 12, "cohesive_energy_eV_per_atom": 4.48, "band_gap_eV": 0.0, "states_at_fermi_level_per_eV_per_atom": 0.51, "unenhanced_sommerfeld_coefficient_mJ_per_K2_per_mol_of_atoms": 1.2, "density_g_per_cm3": 9.44, "volume_Å3_per_atom": 19.31, "magnetic_order": "none", "formation_energy_with_spin_orbit_eV_per_atom": -0.795, "band_gap_with_spin_orbit_eV": 0.0, "states_at_fermi_level_with_spin_orbit_per_eV_per_atom": 0.49, "dimensions_of_bonding": 3, "is_polar": false, "nearest_neighbours_Å": {"Ni–Ga": 2.48, "Pt–Ga": 2.48, "Sr–Ni": 3.31}, "neighbours": {"Sr": "2 Ni at 3.31 Å, 6 Pt (2 at 3.31 and 4 at 3.32 Å) and 8 Ga (4 at 3.33 and 4 at 3.40 Å)", "Ni": "4 Ga at 2.48 Å, 4 Pt at 3.07 Å and 4 Sr at 3.31 Å", "Pt1": "4 Ga at 2.48 Å, 4 Ni at 3.07 Å and 4 Sr at 3.31 Å", "Pt2": "5 Ga at 2.56 Å and 4 Sr at 3.32 Å", "Ga1 and Ga2": "4 Pt at 2.56 Å, 4 Ga at 3.07 Å and 4 Sr at 3.40 Å [distorted cuboctahedron]", "Ga3": "2 Ni at 2.48 Å, 3 Pt (2 at 2.48 and 1 at 2.56 Å) and 4 Sr at 3.33 Å"}, "lowest_mixture_of_other_formulas": [{"formula": "SrPt2Ga2", "space_group": "P4/nmm", "share_of_atoms": 0.5, "formation_energy_eV_per_atom": -0.935, "structure_is_from": "Alexandria"}, {"formula": "SrPtGa", "space_group": "P2_13", "share_of_atoms": 0.208, "formation_energy_eV_per_atom": -0.92, "structure_is_from": "Alexandria"}, {"formula": "Ni13Ga9", "space_group": "C2/m", "share_of_atoms": 0.169, "formation_energy_eV_per_atom": -0.376, "structure_is_from": "the Materials Project"}, {"formula": "SrPtGa2", "space_group": "Cmcm", "share_of_atoms": 0.123, "formation_energy_eV_per_atom": -0.835, "structure_is_by_analogy": true}], "energy_above_that_mixture_meV_per_atom": 12}, "structure": {"cell": {"a": 4.344, "c": 10.233}, "sites": [["Sr", "2g", 0, 0.5, 0.2444], ["Ni", "1a", 0, 0, 0], ["Pt", "1b", 0.5, 0.5, 0], ["Pt", "2g", 0, 0.5, 0.6323], ["Ga", "1c", 0.5, 0.5, 0.5], ["Ga", "1d", 0, 0, 0.5], ["Ga", "2g", 0, 0.5, 0.8821]], "relaxed_in": "r²SCAN", "before_relaxation": {"source": "a calculated one from the Alexandria database", "space_group": "P-4m2", "cell": {"a": 4.407, "c": 10.261}, "sites": [["Sr", "2g", 0, 0.5, 0.2432], ["Ni", "1a", 0, 0, 0], ["Pt", "1b", 0.5, 0.5, 0], ["Pt", "2g", 0, 0.5, 0.6318], ["Ga", "1c", 0.5, 0.5, 0.5], ["Ga", "1d", 0, 0, 0.5], ["Ga", "2g", 0, 0.5, 0.8825]]}}, "notes_on_the_results": {"notes": ["The formation energy is relative to fcc Sr (ferromagnetic in r²SCAN, unlike the real metal; the moments lower that metal by about 8 meV per Sr atom), ferromagnetic fcc Ni, fcc Pt and α-Ga.", "No lower state came from starting with parallel or opposed spins."]}, "run_times": {"relaxation_and_ground_state": ["The learned potential PET-OMat, first guess at the structure, which DFT may not use (10 atoms): 10 s on 4 vCPUs (AMD EPYC).", "Our DFT code, r²SCAN single point, 9 runs (10 atoms): from 12 s (196 k-points, light settings) to 35 s (192 k-points, spin-polarised, light settings) on 4 vCPUs (AMD EPYC), summing to 3.2 min.", "Our DFT code, r²SCAN single point, 3 runs (20 atoms, spin-polarised, light settings): from 21 s (98 k-points) to 30 s (100 k-points) on 16 vCPUs (AMD EPYC), summing to 78 s.", "Our DFT code, r²SCAN relaxation (10 atoms, 196 k-points, 5 steps): 29 s on 4 vCPUs (AMD EPYC).", "Our DFT code, r²SCAN single point with band energies (10 atoms, 256 k-points, bands at 126 k-points): 18 s on 16 vCPUs (AMD EPYC).", "Our DFT code, r²SCAN single point with density of states (10 atoms, 147 k-points, 1,176-point k-mesh for the density of states): 14 s on 16 vCPUs (AMD EPYC).", "Our DFT code, r²SCAN+SOC single point with density of states (10 atoms, 147 k-points, 1,176-point k-mesh for the density of states): 41 s on 16 vCPUs (AMD EPYC).", "Together these used 56 vCPU-minutes."]}}